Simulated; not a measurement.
{"formula": "La3RhAg2", "space_group": "Cmmm", "property": "plasma frequency and Fermi velocity", "method": {"name": "r²SCAN", "program": "The DFT code and BoltzTraP2 26.3.1", "known_error": "In our tests on 28 metals, its plasma frequencies missed the measured ones by 13% in the median and were mostly too high, most of all in the magnets Fe and FeSn, at 1.7 and 2.6 times the measured."}, "notes": ["BoltzTraP2 interpolated the bands from 2096 irreducible k-points. The sums over the Fermi surface are at 300 K, without spin–orbit coupling. The plasma frequency is Drude's, unscreened. All electrons are taken to have one mean free path λ, which isn't calculated. Correlations that make electrons heavier are left out."], "values": {"plasma_frequency_eV": 3.43, "rms_fermi_velocity_1e5_m_per_s": 3.66, "resistivity_times_mean_free_path_1e-16_ohm_m2": 16.4, "lowest_plasma_frequency_eV": 3.14, "highest_plasma_frequency_eV": 3.92, "resistivity_times_mean_free_path_along_best_axis_1e-16_ohm_m2": 12.6, "resistivity_times_mean_free_path_along_worst_axis_1e-16_ohm_m2": 19.9}, "structure": {"cell": {"a": 5.226, "b": 15.637, "c": 7.589}, "sites": [["La", "4k", 0, 0, 0.2387], ["La", "8n", 0, 0.3205, 0.2249], ["Rh", "4i", 0, 0.1451, 0], ["Ag", "2b", 0.5, 0, 0], ["Ag", "2c", 0.5, 0, 0.5], ["Ag", "4j", 0, 0.1637, 0.5]], "relaxed_in": "r²SCAN", "starting_structure": "a calculated one from the Alexandria database"}, "ground_state": {"method": "r²SCAN", "program": "dft", "energy_above_hull_meV_per_atom": 47, "magnetic_order": "none"}, "notes_on_the_results": {"notes": ["The plasma frequency is 3.92 eV along a, 3.18 along c and 3.14 along b, with a root mean square of 3.43. On their own k-mesh, these sums have 0.87 states per eV and atom at the Fermi level.", "The resistivity times λ is 12.6 × 10⁻¹⁶ Ω m² along a, 19.0 along b and 19.9 along c, with a harmonic mean of 16.4."]}, "run_times": {"this_property": ["r²SCAN single point with band energies, 11 runs (12 atoms, 144 k-points): from 20 s (bands at 56 k-points) to 61 s (bands at 699 k-points) on 16 vCPUs (AMD EPYC), summing to 7.1 min.", "BoltzTraP2, band interpolation and Boltzmann transport, 5 runs (12 atoms, 9 bands): from 3 s (56 irreducible k-points) to 32 s (2,096 irreducible k-points) on 4 vCPUs (AMD EPYC), summing to 51 s.", "Together these used 1.9 vCPU-hours."]}}